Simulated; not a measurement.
{"formula": "C17H12FNO", "space_group": "P-1", "property": "spin–orbit splittings at the band edges", "method": {"name": "r²SCAN with spin–orbit coupling", "program": "dft", "known_error": "In our tests on 11 semiconductors with no atom heavier than tellurium, r²SCAN's split-off energies were typically 5% under the measured ones (in Carrier and Wei, arXiv:cond-mat/0403409), while its gaps are usually too narrow, and its spin splittings have had only one test against measurement (Sakano et al., arXiv:1205.3005)."}, "notes": ["The bands, and so the gap, were made self-consistent with spin–orbit coupling, with no atom moved.", "The crystal has an inversion, which with time reversal keeps every level twofold, so no band's spins are split.", "Coordinates of k are in the reciprocal axes of the conventional cell.", "The remaining notes are on the crystal's structure and ground state.", "In a crystal of molecules, the gap in r²SCAN+rVV10 was typically 35 to 45% narrower than by G₀W₀ in our tests."], "structure": {"cell": {"a": 5.072, "b": 10.165, "c": 12.456, "alpha": 72.63, "beta": 80.79, "gamma": 81.94}, "sites": [["C", "2i", 0.0512, 0.1421, 0.1379], ["C", "2i", 0.0523, 0.0598, 0.7003], ["C", "2i", 0.0834, 0.9789, 0.8141], ["C", "2i", 0.1114, 0.9862, 0.3605], ["C", "2i", 0.1569, 0.2714, 0.5372], ["C", "2i", 0.2101, 0.1829, 0.1992], ["C", "2i", 0.1907, 0.5039, 0.3181], ["C", "2i", 0.1943, 0.1801, 0.6531], ["C", "2i", 0.2177, 0.5829, 0.2055], ["C", "2i", 0.2389, 0.1041, 0.3114], ["C", "2i", 0.2494, 0.0209, 0.8764], ["C", "2i", 0.3412, 0.536, 0.8256], ["C", "2i", 0.3591, 0.2152, 0.7162], ["C", "2i", 0.3687, 0.6144, 0.713], ["C", "2i", 0.3848, 0.1362, 0.8285], ["C", "2i", 0.3981, 0.4051, 0.3595], ["C", "2i", 0.4507, 0.5613, 0.1361], ["H", "2i", 0.0256, 0.2021, 0.0515], ["H", "2i", 0.0093, 0.5184, 0.3734], ["H", "2i", 0.0596, 0.661, 0.1724], ["H", "2i", 0.1366, 0.9268, 0.4466], ["H", "2i", 0.1622, 0.5512, 0.8826], ["H", "2i", 0.2081, 0.6911, 0.6808], ["H", "2i", 0.2691, 0.959, 0.9629], ["H", "2i", 0.314, 0.2751, 0.162], ["H", "2i", 0.3655, 0.1365, 0.3592], ["H", "2i", 0.4666, 0.3067, 0.6802], ["H", "2i", 0.4374, 0.7103, 0.4961], ["H", "2i", 0.5129, 0.1671, 0.8765], ["O", "2i", 0.0642, 0.7006, 0.4979], ["N", "2i", 0.3831, 0.3225, 0.4731], ["F", "2i", 0.4763, 0.6396, 0.0265]], "relaxed_in": "r²SCAN+rVV10", "starting_structure": "a measured one from the Crystallography Open Database"}, "values": {"r²SCAN_gap_without_the_coupling_eV": 2.87, "r²SCAN_gap_with_the_coupling_eV": 2.87, "valence_top_at": "zone-boundary point k = (0.5, 0.5, 0.5)", "conduction_bottom_at": "near k = (0.46, 0.38, 0.75)", "valence_spin_splitting_meV": 0, "valence_spin_splitting_coefficient_α_eV_Å": 0, "conduction_spin_splitting_meV": 0, "conduction_spin_splitting_coefficient_α_eV_Å": 0}, "ground_state": {"method": "r²SCAN+rVV10", "program": "dft", "energy_above_hull_meV_per_atom": 211, "magnetic_order": "none"}, "notes_on_the_results": {"notes": ["Without the coupling, neither edge is a threefold level that lies clear of the other bands, so no split-off energy is given.", "The remaining notes are on the crystal's structure and ground state.", "Its volume ends 5% smaller than in the measured structure from which it began. The calculation leaves out thermal and zero-point expansion."]}, "run_times": {"this_property": ["r²SCAN single point, 2 runs (64 atoms): 15 s (16 k-points) and 18 s (80 k-points) on 16 vCPUs.", "r²SCAN single point with band energies, 3 runs (64 atoms, 16 k-points): from 18 s (bands at 81 k-points) to 39 s (bands at 45 k-points) on 16 vCPUs, summing to 84 s.", "r²SCAN+SOC single point with band energies (64 atoms, 16 k-points, with a search for the band edges over many further k-points): 32 s on 16 vCPUs (Intel Xeon).", "Together these used 40 vCPU-minutes."]}}